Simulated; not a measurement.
{"formula": "SrAu4Ga2Al", "space_group": "R-3m", "property": "Bader charges", "method": {"name": "r²SCAN, with Bader's analysis of the density", "program": "our DFT code", "known_error": "In our tests on over 100 crystals, our DFT code's and VASP's mean charges of an element differed by 0.01 e in the median, and by about 0.3 e at most, in perchlorates, where our DFT code's match a calculation with all the electrons."}, "notes": ["Sites are numbered by element in the order of the structure's list, and are given only where an element's atoms differ by 0.05 e or more.", "A Bader charge is not an oxidation state: in a salt it's usually smaller, and in an alloy it also counts how the atoms share the space.", "Our own script averages the atoms' charges, and gives any maximum of the density on a bond between two like atoms of a non-metal or metalloid to those atoms.", "Electrons between the atoms, as in an electride, count as an atom's unless the density has a maximum there.", "The values leave out spin–orbit coupling."], "structure": {"cell": {"a": 4.442, "c": 28.32}, "sites": [["Sr", "3a", 0, 0, 0], ["Au", "6c", 0, 0, 0.141], ["Au", "6c", 0, 0, 0.4075], ["Ga", "6c", 0, 0, 0.2512], ["Al", "3b", 0, 0, 0.5]], "relaxed_in": "r²SCAN", "starting_structure": "a calculated one from the Alexandria database"}, "values": {"mean_charges_e": {"Sr": 1.44, "Au": -1.07, "Ga": 0.43, "Al": 1.98}, "charges_of_unlike_sites_e": {"Au1": -0.94, "Au2": -1.19}, "mean_basin_volumes_Å3": {"Sr": 19.4, "Au": 25.4, "Ga": 17.1, "Al": 6.2}}, "ground_state": {"method": "r²SCAN", "program": "our DFT code", "energy_above_hull_meV_per_atom": 86, "magnetic_order": "none"}, "run_times": {"this_property": ["Our DFT code, r²SCAN single point with Bader charges (8 atoms, 722 k-points): 31 s on 4 vCPUs (AMD EPYC)."]}}